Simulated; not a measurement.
{"material": "amorphous SiO₂/largely crystalline HfO₂ with an oxide layer of 75% Be and 25% Li", "family": "dipole layers between amorphous silica and largely crystalline hafnia", "design": {"dopant": "Li", "codopant": "Be", "share": 75}, "added_cations_1e14_per_cm2": {"Be": 5.44, "Li": 1.81}, "method": "Learned potentials made this structure. NEP89 quenched the two films, and PET-MAD relaxed them, and then, with every mass set to 25 u, melted the middle of the stack at 5000 K, held it at 3200 K for 4.5 ps, cooled it to 1400 K in 9 ps and then to 100 K, and relaxed it. r²SCAN at 500 eV (PAW, Γ point, dipole correction) then relaxed it for up to 12 steps, towards 0.12 eV/Å. Atoms tagged 0 stayed where the potentials put them, and those tagged 2 moved as one body. The undoped stacks' and crystalline oxides' values were calculated beforehand in the DFT code, with the same PAW files. A threshold shift is the vacuum step of a blank, which is the same stack with a layer of HfO₂, less this stack's.", "check_against_measurements": "This method missed its check: for six elements, differences between mean shifts were 0.32 V off, where 0.25 was allowed and predicting no change gives 0.44. That supports a large change's direction, and not its size. The other quantities are unchecked. No measured shift was compared for Be. No measured shift was compared for Li.", "limits": "There is no silicon channel, gate metal or fixed charge, and the layer was put at the interface by hand. The potentials have no explicit long-range electrostatics. PET-MAD's energies favour large dipoles more than r²SCAN's do, so it probably exaggerates differences between layers. The slab's free faces can set its gap. The melt's height is fixed by an assumed volume for each oxide, which the added thickness mostly repeats.", "note": "This is one small glass. Its step scatters from glass to glass by 0.6 to 1.2 V, depending on the layer, so only the mean of many is a prediction. A state's shares are as the DFT code divides it among the atoms, and another division would give other shares.", "zero_of_the_shifts": "The blank only adds HfO₂ to HfO₂, which should shift nothing, yet its vacuum step lies 0.26 ± 0.05 V from that of the stack with no layer, for an unknown cause. So the zero of these shifts is unsure by about that much, and those from the blank were mostly more negative than the measured ones. This layer's mean shift is negative from the blank and positive from the stack with no layer, so the calculation doesn't show which way it moves a threshold.", "threshold_shift_of_all_cells_V": {"mean": -0.21, "standard_error": 0.079, "cells": 128, "mean_from_the_stack_with_no_layer": 0.055}, "r2SCAN": {"vacuum_step_hafnia_less_silica_eV": -1.634, "slab_gap_eV": 4.009, "highest_filled_state_shares": {"Si": 0.03, "O": 0.94, "Hf": 0.01, "Be": 0.02, "Li": 0.0}, "lowest_empty_state_shares": {"Si": 0.0, "O": 0.39, "Hf": 0.61, "Be": 0.0, "Li": 0.0}, "threshold_shift_V": 0.007, "largest_force_left_eV_per_angstrom": 0.124, "dopants": {"Be": {"effective_coordination_number": 3.41, "oxygen_bond_angstrom": 1.586, "share_of_its_oxygens_on_Si": 0.53, "share_of_its_oxygens_on_Hf": 0.65}, "Li": {"effective_coordination_number": 3.31, "oxygen_bond_angstrom": 1.936, "share_of_its_oxygens_on_Si": 0.71, "share_of_its_oxygens_on_Hf": 0.43}}, "Si_O_Si_bridges": 42, "oxygens_on_one_Si": 12, "O_O_bonds": 0}, "structure_from_the_learned_potentials": {"cell_angstrom": [10.5, 10.5, 28.0], "elements": "Si Si O O Si O O Si O Si Si Si O O O O Si Si O O O O Si O O O O O Si O Si O O O O O Si O Si O Si O O O O O O O O O Si O Si Si Si Si O Si O O O O O Si Si O O O O O O Si O O O O O O Hf O O O O O Hf O O Hf O Hf O O Hf O O O Hf Hf O Hf Hf O O Hf O O O O Hf Hf O Hf Hf Hf O O O O Hf O O O O O O O Hf O Hf Hf O O Hf O O O O Hf Hf Hf O Hf O O O O O Be O Be O O Be Li Li O Be Be Be", "tags": "100111101110010111010010101001011010100111000111111010001110000100111010112212212112222221111121121222211212222121211112221111112122212121211122111111111111111", "positions_angstrom": [[6.65, 2.334, 11.79], [10.06, 7.42, 6.572], [2.42, 7.739, 7.71], [3.634, 8.145, 10.114], [10.283, 1.006, 13.108], [0.633, 3.4, 9.808], [5.893, 5.706, 10.364], [6.4, 3.985, 7.118], [5.114, 10.231, 10.59], [1.3, 3.424, 14.063], [6.288, 2.505, 16.243], [7.18, 6.887, 6.266], [9.618, 8.591, 7.624], [2.634, 4.273, 14.611], [2.889, 2.609, 8.634], [0.738, 9.584, 10.13], [0.266, 3.48, 11.388], [7.212, 4.846, 9.851], [6.654, 5.325, 6.176], [9.99, 4.85, 11.751], [2.307, 5.9, 5.915], [6.117, 7.909, 5.535], [4.723, 5.059, 11.332], [0.992, 3.598, 7.108], [4.102, 3.977, 10.298], [8.722, 7.001, 5.706], [10.084, 7.59, 11.351], [6.251, 1.048, 8.682], [8.091, 9.01, 7.988], [5.14, 4.604, 12.822], [3.432, 8.661, 8.56], [2.613, 0.921, 10.715], [3.604, 0.007, 12.845], [0.709, 1.144, 8.556], [4.994, 1.99, 11.808], [4.889, 4.062, 7.688], [9.151, 6.236, 11.512], [2.571, 5.163, 8.389], [4.986, 8.916, 6.16], [1.984, 8.201, 12.102], [1.692, 0.247, 9.537], [0.386, 10.023, 12.651], [0.806, 8.001, 5.668], [0.138, 6.085, 7.333], [6.625, 2.439, 6.537], [7.04, 1.047, 16.087], [7.303, 0.958, 11.173], [7.092, 3.494, 10.735], [10.055, 2.058, 11.868], [8.431, 5.876, 10.095], [3.447, 7.645, 11.662], [2.778, 10.134, 8.553], [0.585, 8.823, 11.538], [1.266, 2.675, 8.443], [3.678, 4.028, 8.754], [6.469, 0.862, 7.057], [3.428, 6.038, 11.556], [4.07, 0.674, 11.469], [4.901, 7.324, 15.59], [7.447, 4.266, 8.318], [7.717, 10.283, 7.001], [4.834, 8.659, 7.766], [3.55, 8.438, 5.473], [6.584, 0.128, 9.983], [1.484, 5.181, 7.163], [7.299, 7.582, 7.751], [1.506, 3.608, 12.454], [7.625, 9.466, 9.492], [8.951, 0.512, 13.873], [5.354, 0.035, 6.132], [4.312, 7.758, 13.102], [2.321, 7.546, 6.096], [3.109, 0.622, 15.255], [5.429, 3.19, 15.115], [3.646, 4.354, 22.476], [6.092, 7.848, 22.523], [7.676, 0.838, 18.757], [6.412, 6.096, 20.711], [7.528, 0.848, 20.991], [2.428, 4.397, 18.887], [3.691, 6.093, 20.515], [0.12, 6.221, 16.893], [2.533, 7.734, 18.862], [8.945, 9.596, 20.514], [7.529, 4.347, 20.997], [8.899, 7.848, 22.472], [3.645, 0.849, 22.466], [2.28, 7.845, 20.993], [6.087, 0.844, 22.516], [1.202, 4.47, 16.806], [2.935, 0.742, 18.659], [10.198, 1.14, 18.077], [9.336, 9.765, 18.22], [7.768, 6.144, 16.896], [8.893, 0.85, 22.468], [5.545, 9.896, 14.436], [1.321, 7.872, 17.05], [10.193, 6.096, 22.1], [10.317, 8.016, 18.544], [2.28, 4.347, 20.997], [4.945, 9.594, 22.095], [6.41, 2.598, 20.709], [1.165, 9.597, 20.713], [3.367, 6.397, 14.721], [0.222, 4.0, 15.123], [6.091, 4.343, 22.527], [7.088, 5.182, 14.627], [8.939, 2.601, 20.515], [4.942, 6.095, 22.103], [2.277, 0.848, 20.996], [3.69, 2.604, 20.516], [9.131, 6.152, 18.394], [7.532, 7.846, 20.997], [3.73, 2.774, 18.389], [1.161, 6.096, 20.706], [2.875, 9.289, 16.943], [5.759, 9.744, 17.605], [7.774, 7.828, 18.802], [8.826, 2.703, 18.38], [8.897, 4.354, 22.473], [3.693, 9.594, 20.51], [1.16, 2.597, 20.706], [0.393, 9.656, 16.654], [8.174, 9.273, 16.606], [2.259, 2.659, 16.98], [10.236, 4.086, 18.107], [1.882, 0.605, 16.742], [7.594, 3.413, 16.673], [10.192, 9.595, 22.102], [3.855, 5.938, 18.456], [0.842, 7.844, 22.523], [0.836, 0.848, 22.524], [4.942, 2.596, 22.102], [2.741, 5.977, 16.735], [0.84, 4.344, 22.523], [7.909, 4.435, 19.008], [3.649, 7.847, 22.465], [4.037, 9.288, 18.482], [10.191, 2.597, 22.1], [6.634, 7.85, 17.007], [5.431, 1.919, 17.558], [7.532, 10.062, 14.831], [6.416, 9.595, 20.703], [8.939, 6.098, 20.514], [1.932, 7.631, 14.952], [7.074, 7.98, 14.643], [8.149, 6.57, 12.672], [6.479, 0.613, 17.665], [5.111, 7.482, 18.352], [6.339, 3.994, 13.874], [7.097, 2.755, 13.238], [4.913, 4.368, 18.104], [5.429, 8.276, 14.312], [4.114, 3.265, 13.793], [2.117, 9.378, 13.73], [0.873, 1.768, 14.116], [4.164, 0.12, 14.276], [7.515, 4.884, 16.033], [7.485, 6.534, 13.995]]}, "structure_after_r2SCAN": {"cell_angstrom": [10.5, 10.5, 28.0], "elements": "Si Si O O Si O O Si O Si Si Si O O O O Si Si O O O O Si O O O O O Si O Si O O O O O Si O Si O Si O O O O O O O O O Si O Si Si Si Si O Si O O O O O Si Si O O O O O O Si O O O O O O Hf O O O O O Hf O O Hf O Hf O O Hf O O O Hf Hf O Hf Hf O O Hf O O O O Hf Hf O Hf Hf Hf O O O O Hf O O O O O O O Hf O Hf Hf O O Hf O O O O Hf Hf Hf O Hf O O O O O Be O Be O O Be Li Li O Be Be Be", "tags": "100111101110010111010010101001011010100111000111111010001110000100111010112212212112222221111121121222211212222121211112221111112122212121211122111111111111111", "positions_angstrom": [[6.615, 2.306, 11.76], [10.06, 7.42, 6.572], [2.42, 7.739, 7.71], [3.774, 8.027, 10.01], [10.486, 0.928, 12.959], [0.616, 3.459, 9.734], [5.933, 5.707, 10.4], [6.4, 3.985, 7.118], [5.076, 10.216, 10.548], [1.452, 3.339, 13.886], [6.636, 2.605, 16.09], [7.18, 6.887, 6.266], [9.618, 8.591, 7.624], [2.78, 4.147, 14.469], [2.889, 2.609, 8.634], [0.73, 9.546, 10.051], [0.294, 3.452, 11.31], [7.229, 4.832, 9.845], [6.654, 5.325, 6.176], [9.925, 4.738, 11.743], [2.307, 5.9, 5.915], [6.117, 7.909, 5.535], [4.748, 5.057, 11.349], [0.992, 3.598, 7.108], [4.113, 4.006, 10.298], [8.722, 7.001, 5.706], [10.343, 7.406, 11.207], [6.251, 1.048, 8.682], [8.091, 9.01, 7.988], [5.144, 4.713, 12.886], [3.432, 8.661, 8.56], [2.574, 0.905, 10.718], [3.616, -0.054, 12.815], [0.709, 1.144, 8.556], [4.962, 1.973, 11.779], [4.889, 4.062, 7.688], [9.254, 6.188, 11.392], [2.571, 5.163, 8.389], [4.986, 8.916, 6.16], [2.164, 8.251, 11.938], [1.675, 0.238, 9.519], [0.473, 9.892, 12.578], [0.806, 8.001, 5.668], [0.138, 6.085, 7.333], [6.625, 2.439, 6.537], [7.29, 1.132, 15.798], [7.275, 0.925, 11.173], [7.066, 3.475, 10.721], [10.226, 1.957, 11.718], [8.498, 5.816, 10.004], [3.611, 7.644, 11.563], [2.778, 10.134, 8.553], [0.705, 8.73, 11.43], [1.266, 2.675, 8.443], [3.678, 4.028, 8.754], [6.469, 0.862, 7.057], [3.447, 6.031, 11.644], [4.043, 0.653, 11.445], [5.199, 7.249, 15.284], [7.447, 4.266, 8.318], [7.717, 10.283, 7.001], [4.834, 8.659, 7.766], [3.55, 8.438, 5.473], [6.56, 0.105, 9.97], [1.484, 5.181, 7.163], [7.299, 7.582, 7.751], [1.577, 3.621, 12.298], [7.615, 9.454, 9.491], [9.117, 0.604, 13.701], [5.354, 0.035, 6.132], [4.634, 7.801, 12.839], [2.321, 7.546, 6.096], [3.637, 1.089, 15.097], [5.633, 3.408, 15.172], [4.084, 4.412, 22.089], [6.53, 7.906, 22.137], [8.152, 0.874, 18.382], [6.849, 6.154, 20.325], [7.966, 0.906, 20.605], [2.849, 4.489, 18.535], [4.129, 6.151, 20.129], [0.538, 6.269, 16.511], [2.94, 7.82, 18.431], [9.383, 9.654, 20.128], [7.967, 4.405, 20.611], [9.337, 7.906, 22.086], [4.083, 0.907, 22.08], [2.718, 7.903, 20.607], [6.525, 0.901, 22.13], [1.593, 4.52, 16.457], [3.294, 0.776, 18.31], [10.667, 1.202, 17.643], [9.759, 9.817, 17.822], [8.214, 6.193, 16.533], [9.331, 0.908, 22.081], [5.718, 9.913, 14.215], [1.732, 7.922, 16.618], [10.631, 6.154, 21.714], [10.729, 8.068, 18.139], [2.718, 4.405, 20.611], [5.383, 9.652, 21.708], [6.848, 2.656, 20.323], [1.603, 9.654, 20.327], [3.776, 6.26, 14.347], [0.375, 3.878, 14.957], [6.528, 4.401, 22.14], [7.328, 5.22, 14.368], [9.377, 2.659, 20.129], [5.38, 6.152, 21.716], [2.715, 0.906, 20.609], [4.128, 2.662, 20.13], [9.581, 6.191, 18.02], [7.97, 7.904, 20.61], [4.124, 2.844, 18.052], [1.599, 6.153, 20.32], [3.273, 9.411, 16.451], [6.158, 9.796, 17.266], [8.197, 7.876, 18.445], [9.283, 2.781, 18.008], [9.335, 4.412, 22.086], [4.131, 9.652, 20.124], [1.598, 2.654, 20.319], [0.783, 9.691, 16.243], [8.534, 9.353, 16.272], [2.548, 2.72, 16.781], [10.661, 4.196, 17.845], [2.207, 0.725, 16.431], [8.021, 3.453, 16.346], [10.63, 9.653, 21.716], [4.272, 6.0, 18.064], [1.28, 7.902, 22.136], [1.274, 0.906, 22.138], [5.38, 2.654, 21.715], [3.151, 5.943, 16.361], [1.278, 4.402, 22.137], [8.318, 4.483, 18.628], [4.087, 7.905, 22.079], [4.392, 9.372, 18.055], [10.629, 2.655, 21.713], [7.043, 7.877, 16.719], [5.892, 1.976, 17.452], [7.707, 10.126, 14.582], [6.854, 9.653, 20.317], [9.377, 6.156, 20.128], [2.321, 7.539, 14.587], [7.31, 8.042, 14.445], [8.253, 6.736, 12.458], [6.89, 0.656, 17.376], [5.505, 7.561, 18.015], [6.392, 4.062, 13.808], [7.047, 2.734, 13.208], [5.329, 4.428, 17.793], [5.65, 8.305, 14.088], [4.18, 2.791, 14.26], [2.261, 9.215, 13.558], [1.132, 1.656, 13.939], [4.372, 0.165, 14.142], [7.916, 4.92, 15.711], [7.651, 6.603, 13.793]]}, "run_times": ["melt and quench of 2 cells with the learned potential PET-MAD, 64 runs (159 atoms): 2,230 to 5,603 s each on 4 vCPUs (AMD EPYC, Intel Xeon).", "r²SCAN relaxation, 128 runs (159 atoms): 107 to 1,411 s each on 16 vCPUs (AMD EPYC, Intel Xeon).", "HSE06 single point, 4 runs (159 atoms): 487 to 757 s each on 16 vCPUs (AMD EPYC, Intel Xeon)."]}